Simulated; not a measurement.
{"formula": "LaNi4ZnGa2", "space_group": "R-3m", "property": "Bader charges", "method": {"name": "r²SCAN, with Bader's analysis of the density", "program": "our DFT code", "known_error": "In our tests on over 100 crystals, our DFT code's and VASP's mean charges of an element differed by 0.01 e in the median, and by about 0.3 e at most, in perchlorates, where our DFT code's match a calculation with all the electrons."}, "notes": ["Sites are numbered by element in the order of the structure's list, and are given only where an element's atoms differ by 0.05 e or more.", "A Bader charge is not an oxidation state: in a salt it's usually smaller, and in an alloy it also counts how the atoms share the space.", "Our own script averages the atoms' charges, and gives any maximum of the density on a bond between two like atoms of a non-metal or metalloid to those atoms.", "Electrons between the atoms, as in an electride, count as an atom's unless the density has a maximum there."], "values": {"mean_charges_e": {"La": 1.38, "Ni": -0.47, "Zn": 0.25, "Ga": 0.13}, "charges_of_unlike_sites_e": {"Ni1": -0.27, "Ni2": -0.67}, "mean_basin_volumes_Å3": {"La": 22.5, "Ni": 14.4, "Zn": 10.8, "Ga": 14.2}}, "structure": {"cell": {"a": 4.021, "c": 25.558}, "sites": [["La", "3a", 0, 0, 0], ["Ni", "6c", 0, 0, 0.1333], ["Ni", "6c", 0, 0, 0.4084], ["Zn", "3b", 0, 0, 0.5], ["Ga", "6c", 0, 0, 0.2348]], "relaxed_in": "r²SCAN", "starting_structure": "a calculated one from the Alexandria database"}, "ground_state": {"method": "r²SCAN", "program": "our DFT code", "energy_above_hull_meV_per_atom": 59, "magnetic_order": "none"}, "run_times": {"this_property": ["Our DFT code, r²SCAN single point with Bader charges (8 atoms, 800 k-points): 38 s on 4 vCPUs (AMD EPYC)."]}}